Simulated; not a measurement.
{"formula": "Tl3NbS4", "space_group": "I-43m", "property": "Seebeck coefficient against doping and temperature", "of": {"carriers": "electrons"}, "method": {"name": "Boltzmann equation at a constant relaxation time, on HSE06's bands with spin–orbit coupling, as our own script fitted them to its levels and r²SCAN's", "program": "The DFT code and BoltzTraP2 26.3.1", "known_error": "In our only tests with gaps over 1 eV in r²SCAN, on three oxides and TiCoSb, whose gaps reach 2.2 eV, it fell short of all 14 measured coefficients, typically by a third."}, "notes": ["BoltzTraP2 interpolated the bands from 94 k-points that symmetry leaves distinct, and misses further points near the edges by about 3 meV.", "Each mass is that of one parabolic band with as many electrons and the same conductivity or Seebeck coefficient.", "While one sign of carrier conducts, the coefficient depends on how the relaxation time changes with energy, and not on its length. The second set of values has scattering in proportion to the density of states, which in doped crystals missed measurements by more, nearly always falling short, and sometimes had the wrong sign.", "Doping only moves the Fermi level in the static crystal's bands, which is crude at 10²¹ per cm³. Phonon drag and polarons are left out, and whether the crystal can be so doped or so heated isn't calculated.", "The remaining notes are on the crystal's structure and ground state.", "The gap in r²SCAN+rVV10 is typically 20 to 30% too narrow, by our tests.", "With spin–orbit coupling a gap in r²SCAN+rVV10 is usually too narrow, so it needn't be nearer the real one than the gap without."], "structure": {"cell": {"a": 7.638}, "sites": [["Tl", "6b", 0, 0.5, 0.5], ["Nb", "2a", 0, 0, 0], ["S", "8c", 0.1726, 0.1726, 0.1726]], "relaxed_in": "r²SCAN+rVV10", "starting_structure": "a calculated one from the Materials Project"}, "values": {"net_doping_per_cm3": [1e+18, 1e+19, 1e+20, 1e+21], "seebeck_coefficient_microvolt_per_K": {"300 K": [-487, -292, -122, -59], "600 K": [-593, -396, -212, -106], "900 K": [-673, -475, -286, -143]}, "seebeck_coefficient_with_scattering_by_density_of_states_microvolt_per_K": {"300 K": [-428, -236, -77, 10], "600 K": [-520, -323, -138, -15], "900 K": [-579, -381, -190, -44]}, "conductivity_over_relaxation_time_1e18_per_ohm_m_s": {"300 K": [0.028, 0.28, 2.6, 18], "600 K": [0.024, 0.24, 2.3, 18], "900 K": [0.021, 0.21, 2.0, 17]}, "fermi_level_above_the_conduction_band_bottom_eV": {"300 K": [-0.08, -0.02, 0.07, 0.28], "600 K": [-0.22, -0.1, 0.03, 0.25], "900 K": [-0.4, -0.22, -0.03, 0.22]}, "conductivity_mass_in_electron_masses": {"300 K": [1.0, 1.0, 1.1, 1.5], "600 K": [1.2, 1.2, 1.2, 1.6], "900 K": [1.3, 1.3, 1.4, 1.7]}, "seebeck_mass_in_electron_masses": {"300 K": [0.95, 0.95, 0.99, 2.0], "600 K": [1.1, 1.1, 1.1, 1.9], "900 K": [1.3, 1.3, 1.4, 1.9]}, "highest_power_factor_over_relaxation_time_1e10_W_per_m_K2_s": {"300 K": 6.4, "600 K": 20, "900 K": 35}, "doping_at_that_power_factor_per_cm3": {"300 K": 1e+21, "600 K": 1e+21, "900 K": 1e+21}, "seebeck_coefficient_at_that_power_factor_microvolt_per_K": {"300 K": -59, "600 K": -106, "900 K": -143}, "with_a_coefficient_of_at_least_100_microvolt_per_K": {"highest_power_factor_over_relaxation_time_1e10_W_per_m_K2_s": {"300 K": 3.8}, "doping_at_that_power_factor_per_cm3": {"300 K": 8e+19}, "seebeck_coefficient_at_that_power_factor_microvolt_per_K": {"300 K": -136}}, "gap_of_these_bands_eV": 2.6}, "ground_state": {"method": "r²SCAN+rVV10", "program": "dft", "energy_above_hull_meV_per_atom": 0, "magnetic_order": "none"}, "notes_on_the_results": {"notes": ["The bands are r²SCAN's, corrected by a fit to HSE06's own levels at 40 k-points. Near the edges the fit misses a point that is left out of it by about 4 meV, on average.", "The bands have a gap of 2.60 eV, against a gap of 2.20 eV in r²SCAN with spin–orbit coupling.", "Within 0.3 eV of their bottom, the conduction bands have minima at H (one valley). Valleys with a barrier of under 15 meV between them count as one.", "The highest power factor is sought among the dopings of 10¹⁷ to 10²¹ per cm³ that give the coefficient the carriers' own sign, and leave the Fermi level within 0.5 eV of the gap. At 300, 600 and 900 K it is still rising at one of those limits. At 300 K its coefficient is under 100 μV/K in size, so the carriers' own conduction of heat would leave a poor thermoelectric."]}, "run_times": {"this_property": ["r²SCAN single point, 2 runs (8 atoms): 6 s (4×4×4 k-mesh) and 9 s (6×6×6 k-mesh) on 4 vCPUs.", "r²SCAN single point with band energies, 2 runs (8 atoms, 4×4×4 k-mesh): 9 s (bands at 27 k-points) and 10 s (bands at 32 k-points) on 4 vCPUs (AMD EPYC).", "r²SCAN+SOC single point with band energies, 3 runs (8 atoms, 4×4×4 k-mesh): from 8 s (bands at 16 k-points) to 17 s (bands at 71 k-points) on 16 vCPUs (AMD EPYC), summing to 39 s.", "r²SCAN+SOC single point with band energies (8 atoms, 4×4×4 k-mesh, bands at 4 k-points): 13 s on 4 vCPUs (AMD EPYC).", "Gaussian-process model of a hybrid's correction to the bands, 3 runs: 1 to 3 s each on 4 vCPUs (AMD EPYC), summing to 6 s.", "HSE06+SOC single point with band energies, 2 runs (8 atoms, 3×3×3 k-mesh, light settings): 91 s (bands at 20 k-points) and 1.9 min (bands at 16 k-points) on 16 vCPUs (AMD EPYC).", "BoltzTraP2, band interpolation and Boltzmann transport (8 atoms, 20 bands, 94 irreducible k-points): 9 s on 4 vCPUs (AMD EPYC).", "BoltzTraP2, band interpolation and search for valleys (8 atoms, 20 bands, 94 irreducible k-points): 3 s on 4 vCPUs (AMD EPYC).", "Together these used 69 vCPU-minutes."]}}